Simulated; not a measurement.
{"formula": "CaGa2S4", "space_group": "Fddd", "property": "point defect", "of": {"defect": "Ga on S's site", "site": ["S", "32h", 0.0008, 0.3439, 0.4986]}, "method": {"name": "r²SCAN supercell at one k-point, searched from several starting structures in PBEsol, corrected for its size, and set against HSE06's band edges", "program": "VASP 6.6.1, with our DFT code for the band edges and the permittivity, and pydefect 0.10.1 for the correction"}, "notes": ["The remaining notes are on the crystal's structure and ground state.", "The gap in r²SCAN is typically 20 to 30% too narrow, by our tests."], "caution": "Some of these results are doubtful; see the notes after them.", "values": {"host_band_gap_eV": 3.95, "stable_charges": [3, 2, 1, -1, -2, -3], "further_charges_may_be_stable": true, "transition_levels": [{"charges": "+3/+2", "above_valence_band_eV": 1.22, "below_conduction_band_eV": 2.73}, {"charges": "+2/+1", "above_valence_band_eV": 1.27, "below_conduction_band_eV": 2.68}, {"charges": "+1/-1", "above_valence_band_eV": 2.55, "below_conduction_band_eV": 1.4}, {"charges": "-1/-2", "above_valence_band_eV": 2.9, "below_conduction_band_eV": 1.05}, {"charges": "-2/-3", "above_valence_band_eV": 3.8, "below_conduction_band_eV": 0.15}], "formation_energy_with_fermi_level_at_valence_band_top_eV": {"+3": -1.66, "+2": -0.43, "+1": 0.84, "0": 3.59, "-1": 5.93, "-2": 8.83, "-3": 12.63}, "formation_energy_with_fermi_level_in_mid_gap_eV": 2.81, "growth_for_these_energies": {"favours_the_defect": "most", "chemical_potentials_from_elements_at_0_K_eV": {"Ga": -0.35, "S": -1.2}, "in_equilibrium_with": ["solid CaS from the Materials Project", "solid GaS from the Materials Project"]}, "opposite_growth": {"chemical_potentials_from_elements_at_0_K_eV": {"Ga": -2.16, "S": 0.0}, "in_equilibrium_with": ["elemental S", "solid CaS from the Materials Project"], "adds_to_formation_energy_eV": 3.01}, "unpaired_electrons": {"+3": 0, "+2": 1, "+1": 0, "-1": 0, "-2": 1, "-3": 0}, "capture_of_a_carrier": {"charge_before": -1, "captures": "hole", "zero_phonon_line_eV": 2.34, "relaxation_energy_eV": 0.73, "mean_phonon_energy_meV": null, "huang_rhys_factor": null, "classical_barrier_to_nonradiative_capture_eV": null, "emission_peak_if_radiative_eV": 1.61, "emission_width_at_300_K_eV": 0.47}}, "structure": {"origin_choice": 2, "cell": {"a": 12.15, "b": 20.129, "c": 20.23}, "sites": [["Ca", "8a", 0.125, 0.125, 0.125], ["Ca", "8b", 0.125, 0.125, 0.625], ["Ca", "16g", 0.125, 0.125, 0.3728], ["Ga", "32h", 0.0861, 0.3043, 0.2498], ["Ga", "32h", 0.1243, 0.2617, 0.7507], ["S", "32h", 0.0008, 0.3439, 0.4986], ["S", "32h", 0.0015, 0.2502, 0.6653], ["S", "32h", 0.0014, 0.0002, 0.9147], ["S", "32h", 0.0158, 0.0814, 0.7512]], "relaxed_in": "r²SCAN", "starting_structure": "a calculated one from the Materials Project"}, "ground_state": {"method": "r²SCAN", "program": "our DFT code", "energy_above_hull_meV_per_atom": 0, "magnetic_order": "none"}, "notes_on_the_results": {"notes": ["Charges from +3 to −3 were calculated, in a supercell of 56 atoms whose images lie 11.8 Å apart. There, at one mean-value k-point, away from Γ, VASP relaxed 26 defect structures with PBEsol, and then, with r²SCAN, the best at each charge that the defect held. A relaxation stops, often at its first step in the second functional, once it is predicted to gain under 4 meV more in the first or 8 meV in the second, and that gain is counted. One that runs out of steps may have up to 50 meV left. The size correction (after Kumagai and Oba) uses a static permittivity of 8.9 to 11.3 by axis. Of three sites it is on the one that is lowest at a charge of −3, by 0.11 and 0.18 eV in PBEsol. Its other charges were started only there, and on another site its levels may differ. Of the four sites that S has, only three were calculated.", "Aligned by the mean electrostatic potential, HSE06's valence-band top lies 0.39 eV below r²SCAN's, and its conduction-band bottom 0.34 eV above r²SCAN's, whose gap is 3.22 eV with the supercell's settings. Unless it is said below, a deep level stays put while those edges move, so its depth changes by that edge's shift.", "The level (+1/−1) takes more than one electron at once (negative U), and there the charge 0 lies 0.20 eV higher.", "At a charge of −3, it has 3 Ga at 2.32 to 2.39 Å and 1 Ca at 2.84 Å, where S had 2 Ga at 2.25 to 2.30 Å and 2 Ca at 3.00 Å (of which 1 Ca is now 3.36 Å away), and lies 0.5 Å off the site, and one Ga atom has moved 1.3 Å towards the defect's site. At a charge of −2, with one unpaired electron and 55% of the atoms' spin on one Ga, it has 3 Ga at 2.33 to 2.40 Å and 2 Ca at 3.08 to 3.12 Å, where S had 2 Ga at 2.25 to 2.30 Å and 2 Ca at 3.00 Å, and one Ga atom has moved 1.1 Å towards the defect's site. At a charge of −1, it has 3 Ga at 2.37 to 2.63 Å and 1 Ca at 3.01 Å, where S had 2 Ga at 2.25 to 2.30 Å and 2 Ca at 3.00 Å (of which 1 Ca is now 3.57 Å away), and lies 0.7 Å off the site. At a charge of +1, it has 2 S at 2.34 to 2.78 Å and 2 Ga at 2.45 to 2.51 Å, where S had 2 Ga at 2.25 to 2.30 Å and 2 Ca at 3.00 Å (of which 2 Ca are now 3.43 to 4.85 Å away), and lies 1.7 Å off the site, and one Ga atom has moved 1.1 Å off its site. At a charge of +2, with one unpaired electron and 56% of the atoms' spin on two Ga, it has 2 S at 2.34 to 2.83 Å and 1 Ga at 2.52 Å, where S had 2 Ga at 2.25 to 2.30 Å and 2 Ca at 3.00 Å (of which 2 Ca are now 3.46 to 5.02 Å away and 1 Ga is now 3.51 Å away), and lies 1.9 Å off the site, and 2 Ga atoms have moved 0.9 to 1.1 Å off their sites.", "At a charge of −1 the defect can capture a hole from the valence-band top, which frees 2.34 eV. The atoms then rearrange, by 17.6 amu^½ Å in mass-weighted distance, and give 0.73 eV to phonons, so the emission peaks at 1.61 eV. Of that relaxation, 0.16 eV is the correction for the cell's size, mostly for the ions' polarisation beyond it. The motion and its forces are only those within the cell. An atom moves by 1.5 Å or more, so that distance is too long if a like site lies nearer. By the forces that set off that motion, the phonons' mean energy is 21 meV, and so the Huang–Rhys factor is 35. That makes the band 0.29 eV wide at half its height in the cold, and 0.47 eV at 300 K. The two states' parabolas cross 0.88 eV up, which is the classical barrier to capture without light. Any error in HSE06's gap passes into these energies. This capture is at the level (0/−1), 2.34 eV above the valence-band top and 1.61 eV below the conduction-band bottom. That isn't among the levels above, since the state at a charge of 0 misses being stable by 0.20 eV where it comes nearest. In that state, with one unpaired electron and 51% of the atoms' spin on two Ga, it has 2 S at 2.44 to 2.83 Å, 2 Ga at 2.48 to 2.56 Å and 1 Ca at 3.19 Å, where S had 2 Ga at 2.25 to 2.30 Å and 2 Ca at 3.00 Å (of which 1 Ca is now 4.83 Å away), and lies 1.7 Å off the site, and one Ga atom has moved 1.1 Å off its site. One pair of parabolas doesn't describe so long a move, so the phonons' energy, the Huang–Rhys factor and the barrier can't be trusted. In our tests in GaN, this method's emission peaks were 0.15 to 0.9 eV too low.", "That near the conduction-band bottom, and at so high a charge, (−2/−3) may not lie in the gap at all, given the error of the correction for the cell's size.", "A separate search, for the crystal's doping limits, found this defect lower, with a formation energy at the valence-band top of 5.75 eV at a charge of −1, though perhaps on another site. So a stable charge or a level may be missing or wrong here.", "With the Fermi level less than 0.55 eV above the valence-band top its energy is below zero, so it would form until it had pushed the Fermi level back.", "The level (−2/−3) lies inside r²SCAN's own conduction band, and would leave the gap if it moved with that edge to HSE06's. By this method, the last electron at a charge of −3 is bound hardly more deeply, if at all, than one that traps itself in the perfect crystal, which gains perhaps 0.17 eV with its self-interaction avoided. So it may belong or pass to the host, and that charge may not be stable. The charge +2 is stable by only 0.02 eV, which is within this method's error, so it may not be stable at all. Its structure at a charge of +3 isn't described here, and may differ by bonds that are broken or made. No charge more positive than +3 was calculated, though it may reach one, so a level may be missing, and the formation energy too high. Only the nearest neighbours are listed, so longer bonds may be left out. HSE06 often makes so wide a gap too narrow, by a few tenths of an eV or, in the widest, by over 2 eV, so levels may lie further from one edge or both than is given, and one just inside the true gap may be missed. The edges' error also passes into the formation energies of charged states, and of those with a shallow or localised carrier."], "on_the_method": {"known_error": "This sort of defect wasn't checked systematically, but donors' levels deeper than 0.1 eV were 0.4 eV from measured ones on average, and anion vacancies' 0.6 eV; formation energies were 0.5 eV off for Schottky and Frenkel pairs, nearly all in halides, and a like calculation of neutral oxygen vacancies was 0.8 eV off."}}, "run_times": {"this_property": ["Our DFT code, r²SCAN single point (56 atoms, 2×2×2 k-mesh): 32 s on 4 vCPUs (AMD EPYC).", "Our DFT code, HSE06 single point with band energies (56 atoms, 4 k-points, bands at 4 k-points): 9.2 min on 32 vCPUs (AMD EPYC).", "Our DFT code, r²SCAN single point with band energies (56 atoms, 3×3×3 k-mesh, bands at 4 k-points): 23 s on 16 vCPUs (AMD EPYC).", "Our DFT code, r²SCAN DFPT Γ-point phonons, permittivity and Born charges with their ground state (56 atoms, 2×2×2 k-mesh, further k-points of its own for the field's response): 4.0 min on 16 vCPUs (AMD EPYC).", "pydefect, finite-size charge corrections, 30 runs: 2 to 3 s each on 4 vCPUs, summing to 66 s.", "Its runs, timed or not, include those on the perfect crystal, and any on an element, but not those behind its hull of competing phases."]}}